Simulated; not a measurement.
{"formula": "Bi8Se9", "space_group": "R-3m", "property": "band gap", "method": {"name": "HSE06, without phonons or spin–orbit coupling, but for the values that name the coupling", "program": "dft", "known_error": "In our tests HSE06 closed several narrow gaps, of up to 0.3 eV, and an optical one of 0.75 eV. A zero can also be false where the real crystal has a lower symmetry."}, "notes": ["The calculation keeps the crystal's symmetry, so it could miss a gap that needs orbitals or charges to order, or atoms to pair."], "caution": "The crystal's structure or ground state is in some doubt; see the notes after the results.", "structure": {"cell": {"a": 4.19, "c": 99.846}, "sites": [["Bi", "6c", 0, 0, 0.1155], ["Bi", "6c", 0, 0, 0.1755], ["Bi", "6c", 0, 0, 0.3525], ["Bi", "6c", 0, 0, 0.4107], ["Se", "3a", 0, 0, 0], ["Se", "6c", 0, 0, 0.0621], ["Se", "6c", 0, 0, 0.2367], ["Se", "6c", 0, 0, 0.2989], ["Se", "6c", 0, 0, 0.4644]], "relaxed_in": "r²SCAN+rVV10", "starting_structure": "a calculated one from the Materials Project"}, "values": {"band_gap_eV": 0.0, "band_gap_with_spin_orbit_eV": 0.0}, "ground_state": {"method": "r²SCAN+rVV10", "program": "dft", "energy_above_hull_meV_per_atom": 4, "band_gap_eV": 0.0, "band_gap_with_spin_orbit_eV": 0.0, "magnetic_order": "none"}, "notes_on_the_results": {"notes": ["The bands touch, cross or nearly do, so any gap is under 0.05 eV.", "The band edges aren't followed once the gap has closed, so how far the bands overlap or have crossed is unknown.", "When HSE06 is made self-consistent with spin–orbit coupling, any gap is still under 0.05 eV.", "The remaining notes are on the crystal's structure and ground state.", "The ground state's bands, in r²SCAN+rVV10, touch or overlap only slightly, and that functional can close a real gap.", "Spin–orbit coupling takes the ground state's density of states at the Fermi level from 0.04 to 0.09 per eV per atom."]}, "run_times": {"this_property": ["HSE06 single point with band energies (17 atoms, 49 k-points, bands at 4 k-points): 2.2 min on 32 vCPUs (AMD EPYC).", "HSE06+SOC single point with band energies (17 atoms, 49 k-points, bands at 2 k-points): 3.0 h on 8 vCPUs (AMD EPYC).", "Together these used 26 vCPU-hours."]}}